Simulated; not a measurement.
{"formula": "Ga3AsTe3", "space_group": "Cm", "property": "optical response and colour of a metal", "method": {"name": "r²SCAN+rVV10", "program": "dft", "known_error": "In our tests on 21 metals, its reflectance near 633 nm missed the measured one by 4 percentage points in the median, but by 19 to 28 in copper, TiN and AuAl₂, and in an earlier test by 38 in VN."}, "notes": ["The spectrum is that of independent particles, without local fields or spin–orbit coupling. The free electrons' damping isn't calculated, but taken as 0.1 eV. The transitions between bands are smeared by 0.1 eV, and their lifetimes, which would smooth peaks and dips, are left out.", "A reflectance is a flat surface's at normal incidence, and the colour is that of its mirror reflection in daylight. They and ε are means over polarisations. The film is free-standing and has that mean ε, and the sunlight is AM1.5G. The sphere is far smaller than the wavelength, and a value for a range is a mean over photon energy."], "caution": "Some of these results are doubtful; see the notes after them.", "structure": {"cell": {"a": 13.666, "b": 4.096, "c": 7.171, "beta": 99.14}, "sites": [["Ga", "2a", 0, 0, 0], ["Ga", "2a", 0.2459, 0, 0.7782], ["Ga", "2a", 0.4976, 0, 0.5314], ["As", "2a", 0.4303, 0, 0.8297], ["Te", "2a", 0.1881, 0, 0.0973], ["Te", "2a", 0.6909, 0, 0.5482], ["Te", "2a", 0.9202, 0, 0.3224]], "relaxed_in": "r²SCAN+rVV10", "starting_structure": "a calculated one from the Materials Project"}, "values": {"unscreened_plasma_energy_of_free_electrons_eV": null, "polarisation_of_plasmon_and_onset": "none, as they are those of the mean ε", "lowest_plasmon_eV": null, "interband_onset_eV": 0.99, "reflectance_percent": {"450 nm": 39, "550 nm": 38, "633 nm": 36, "650 nm": 35}, "permittivity_at_633_nm": {"ε1": 15, "ε2": 3.9}, "interband_ε2": {"0.5 eV": 0.41, "0.75 eV": 0.6, "1 eV": 1.1, "1.25 eV": 1.6, "1.5 eV": 1.9, "2 eV": 4.4, "3 eV": 9.5, "5 eV": 12}, "colour_CIELAB": {"L*": 68, "a*": -1, "b*": -1, "C*": 1}, "sunlight_absorbed_by_an_opaque_piece_percent": 65, "daylight_through_a_10_nm_film_percent": 41, "width_of_hyperbolic_range_eV": 0.0, "absorption_of_a_small_sphere_in_water_um2_per_um3": {"400 to 700 nm": 5.8, "700 to 1350 nm": 0.97}, "mean_interband_ε2_from_800_to_2500_nm": 1.1}, "ground_state": {"method": "r²SCAN+rVV10", "program": "dft", "energy_above_hull_meV_per_atom": 22, "magnetic_order": "none"}, "notes_on_the_results": {"notes": ["In this method it is a semimetal, whose few free carriers depend on how the Fermi level is smeared. Their plasma energy comes out about 0.1 eV, which is too rough to count as a value, and the plasmon gets none either.", "Up to 8 eV, the mean ε₂ of the transitions between bands has a local peak of 16 at 4.1 eV. It first reaches 1 at 0.99 eV.", "At 633 nm, depending on the polarisation, the reflectance runs from 33 to 40%, a contrast of 7 points.", "The absorption of a small sphere of it in water has no strong, clear peak between 0.5 and 5 eV, but rises to 42 μm² per μm³ by 5 eV. The sphere's plasmon needs ε₁ near −3.5 and a small ε₂.", "From 4.83 eV to 5.04 eV, ε₁ is negative for one polarisation and positive for another, and that is the widest of several such stretches. But to count as hyperbolic it has to be larger in size than ε₂ in both, and no such range is 0.05 eV wide. Within that stretch it comes nearest at 4.96 eV, where ε is −1.5 + 12i at 26° from a and 0.60 + 13i at 36° from c.", "The remaining notes are on the crystal's structure and ground state.", "Another structure of this formula, one from the Materials Project in space group Pmn2_1, lies 5 meV per atom below the crystal.", "The ground state's bands, in r²SCAN+rVV10, touch or overlap only slightly, and that functional can close a real gap."]}, "run_times": {"this_property": ["r²SCAN+rVV10 single point with independent-particle optics (7 atoms, 324 k-points, 107 bands, k·p interpolation between the k-points): 41 s on 16 vCPUs (AMD EPYC)."]}}